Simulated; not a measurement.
{"formula": "Co3PdPt12", "space_group": "P4/mmm", "property": "plasma frequency and Fermi velocity", "method": {"name": "r²SCAN", "program": "The DFT code and BoltzTraP2 26.3.1", "known_error": "In our tests on 28 metals, its plasma frequencies missed the measured ones by 13% in the median and were mostly too high, most of all in the magnets Fe and FeSn, at 1.7 and 2.6 times the measured."}, "notes": ["BoltzTraP2 interpolated the bands from 10710 irreducible k-points. The sums over the Fermi surface are at 300 K, without spin–orbit coupling. The plasma frequency is Drude's, unscreened. All electrons are taken to have one mean free path λ, which isn't calculated. Correlations that make electrons heavier are left out.", "These are the figures of the magnetic order that is given, and can change much with that order.", "The remaining notes are on the crystal's structure and ground state.", "r²SCAN can give a metal moments that are too large, or that the real one lacks, and can choose the wrong order."], "structure": {"cell": {"a": 3.882, "c": 15.566}, "sites": [["Co", "1a", 0, 0, 0], ["Co", "2g", 0, 0, 0.249], ["Pd", "1b", 0, 0, 0.5], ["Pt", "1c", 0.5, 0.5, 0], ["Pt", "1d", 0.5, 0.5, 0.5], ["Pt", "2h", 0.5, 0.5, 0.2472], ["Pt", "4i", 0, 0.5, 0.1239], ["Pt", "4i", 0, 0.5, 0.3701]], "relaxed_in": "r²SCAN", "starting_structure": "a calculated one from the Alexandria database"}, "values": {"plasma_frequency_eV": 5.28, "rms_fermi_velocity_1e5_m_per_s": 4.22, "resistivity_times_mean_free_path_1e-16_ohm_m2": 8.35, "lowest_plasma_frequency_eV": 4.84, "highest_plasma_frequency_eV": 5.48, "resistivity_times_mean_free_path_along_best_axis_1e-16_ohm_m2": 7.83, "resistivity_times_mean_free_path_along_worst_axis_1e-16_ohm_m2": 9.64, "spin_polarisation_of_current_percent": 13}, "ground_state": {"method": "r²SCAN", "program": "dft", "energy_above_hull_meV_per_atom": 0, "magnetic_order": "ferromagnetic"}, "notes_on_the_results": {"notes": ["The plasma frequency is 5.48 eV in the ab plane and 4.84 along c, with a root mean square of 5.28.", "The resistivity times λ is 7.83 × 10⁻¹⁶ Ω m² in the ab plane and 9.64 along c, with a harmonic mean of 8.35.", "The mean plasma frequency is 3.96 eV for the majority spin and 3.49 eV for the minority spin, which add in squares. In these sums the two spins have 0.43 and 0.45 states per eV and atom, with root-mean-square velocities of 4.53 and 3.90 × 10⁵ m/s. With one relaxation time, the current's spin polarisation is 13%, in favour of the majority spin."]}, "run_times": {"this_property": ["r²SCAN single point with band energies, 81 runs (16 atoms, 864 k-points, spin-polarised): from 50 s (bands at 44 k-points) to 2.6 min (bands at 255 k-points) on 16 vCPUs, summing to 1.9 h.", "BoltzTraP2, band interpolation and Boltzmann transport, 5 runs (16 atoms, 32 bands): from 8 s (44 irreducible k-points) to 35 s (1,467 irreducible k-points) on 4 vCPUs (Intel Xeon), summing to 86 s.", "BoltzTraP2, band interpolation and Boltzmann transport, 2 runs (16 atoms, 32 bands): 97 s (3,900 irreducible k-points) and 11 min (10,710 irreducible k-points) on 32 vCPUs.", "Together these used 37 vCPU-hours."]}}